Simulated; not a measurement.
{"formula": "Ca3Al2As4", "space_group": "C2/c", "property": "point defect", "of": {"defect": "Tm on Ca's site", "site": ["Ca", "4e", 0, 0.0988, 0.25]}, "method": {"name": "HSE06 supercell at one k-point, with the atoms held where r²SCAN left them after a search in PBEsol, and corrected for its size, with the 4f electrons of Tm held in the core, as many as Tm³⁺ has", "program": "VASP 6.6.1, with our DFT code for the band gap and the permittivities, and pydefect 0.10.1 for the correction", "known_error": "This sort of defect wasn't checked systematically, but donors' levels deeper than 0.1 eV were 0.3 eV from measured ones on average, and anion vacancies' 0.5 eV; any level at which the 4f shell of Tm gains or loses an electron is missing, and so is any charge that needs one."}, "notes": ["Only the nearest neighbours are listed, so longer bonds may be left out.", "The remaining notes are on the crystal's structure and ground state.", "The gap in r²SCAN is typically 20 to 30% too narrow, by our tests."], "caution": "Some of these results are doubtful; see the notes after them.", "values": {"host_band_gap_eV": 1.73, "stable_charges": [1, 0], "transition_levels": [{"charges": "+1/0", "above_valence_band_eV": 1.64, "below_conduction_band_eV": 0.09}]}, "structure": {"cell": {"a": 12.982, "b": 10.108, "c": 6.636, "beta": 90.79}, "sites": [["Ca", "4e", 0, 0.0988, 0.25], ["Ca", "8f", 0.1214, 0.372, 0.9758], ["Al", "8f", 0.2038, 0.1241, 0.5891], ["As", "8f", 0.1115, 0.3294, 0.4763], ["As", "8f", 0.1544, 0.088, 0.9381]], "relaxed_in": "r²SCAN", "starting_structure": "a calculated one from the Materials Project"}, "ground_state": {"method": "r²SCAN", "program": "our DFT code", "energy_above_hull_meV_per_atom": 0, "magnetic_order": "none"}, "notes_on_the_results": {"notes": ["Charges from +1 to −3 were calculated, in a supercell of 54 atoms whose images lie 10.1 Å apart. There, at one mean-value k-point, away from Γ, VASP relaxed 17 defect structures with PBEsol, and then, with r²SCAN, the best at each charge that the defect held. A relaxation stops, often at its first step in the second functional, once it is predicted to gain under 4 meV more in the first or 8 meV in the second, and that gain is counted. One that runs out of steps may have up to 50 meV left. The size correction (after Kumagai and Oba) uses a static permittivity of 14 to 24 by axis. Of two sites it is on the one that is lowest at a charge of +1, by 0.37 eV in PBEsol. Its other charges were started only there, and on another site its levels may differ.", "VASP then ran HSE06 on three of the defect's structures and on the perfect cell, with the atoms held. Those are the states that were stable in r²SCAN or might become so, and the hybrid hasn't tested any other charge. The valence-band top is the perfect cell's highest level, moved by r²SCAN's step from its k-point to the true top, and the gap of 1.7 eV is HSE06's by our DFT code.", "As the Fermi level rises through the gap, the defect's charge goes from +1 to 0. (+1/0) lies 1.64 eV above the valence-band top and 0.09 eV below the conduction-band bottom. No negative state was found to be stable in the gap (though the crossing (0/−1) lies only 0.18 eV inside the conduction band).", "Counting from the valence-band top, the study from r²SCAN's energies, in the same gap, has (+1/0) at 1.58 eV.", "At a charge of +1, it has 6 As at 2.86 to 3.01 Å and 2 Al at 3.46 Å, where Ca had 6 As at 2.90 to 3.12 Å and 2 Al at 3.46 Å. At a charge of 0, with one unpaired electron and 51% of the atoms' spin on one Tm, it has 6 As at 2.86 to 3.00 Å and 2 Al at 3.44 Å, where Ca had 6 As at 2.90 to 3.12 Å and 2 Al at 3.46 Å.", "The 4f electrons of Tm are held in the core, so any band edge, level or trapping that they would bring is left out. At a charge of −1 the extra electrons spread widely from each of the search's usual starting structures that settled in PBEsol, whose conduction band lies too low. So four distorted starting structures were relaxed again at a k-point where that band lies 0.08 eV higher. None gave a settled structure with those electrons localised in the gap. A DX centre isn't ruled out.", "Another form of this crystal is 4 meV per atom lower, so this one may be unstable to a distortion that this supercell can't hold."]}, "run_times": {"this_property": ["Our DFT code, r²SCAN single point (18 atoms, 24 k-points): 9 s on 4 vCPUs (AMD EPYC).", "Our DFT code, HSE06 single point with band energies (18 atoms, 36 k-points, bands at 1 k-point): 2.3 min on 32 vCPUs (AMD EPYC).", "Our DFT code, r²SCAN single point with band energies (18 atoms, 50 k-points, bands at 4 k-points): 15 s on 4 vCPUs (AMD EPYC).", "Our DFT code, r²SCAN DFPT Γ-point phonons, permittivity and Born charges with their ground state (18 atoms, 54 k-points, further k-points of its own for the field's response): 3.0 min on 16 vCPUs (AMD EPYC).", "pydefect, finite-size charge corrections, 20 runs: 2 to 4 s each on 4 vCPUs (Intel Xeon), summing to 46 s.", "Its runs, timed or not, include those on the perfect crystal, and the semilocal search for the defect's structures."]}}